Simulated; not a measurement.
{"material": "amorphous Ge₄₀S₃₄Se₂₆", "nominal_atomic_percent": {"Ge": 40.0, "S": 34.0, "Se": 26.0}, "how_its_cells_were_made": "A learned potential (a NEP) cooled 6 melts of about 100 atoms (starting temperature 1200 K) at 0.7 K/ps, under 0.3 GPa, and another, PET-MAD, annealed them. VASP, in r²SCAN+rVV10 without spin, then relaxed each glass's atoms and volume at 0 K. The melts were cooled under a load, which was chosen to bring six trial glasses near their measured densities. So fast a quench leaves more disorder than a real glass has, and the composition may really crystallise or unmix.", "cell": "Number 4 of 6. One cell's values scatter about the glass's.", "atoms_in_the_cell": {"Ge": 40, "S": 34, "Se": 26}, "structure": {"method": "A learned potential's quench, last relaxed in r²SCAN+rVV10 by our DFT code.", "cubic_cell_side_angstrom": 13.906, "positions_angstrom": {"Ge": [[12.16, 8.01, 2.98], [7.04, 4.9, 8.96], [5.73, 12.66, 0.29], [2.61, 7.14, 11.87], [2.83, 10.96, 3.11], [9.4, 12.97, 13.79], [5.41, 1.47, 6.04], [3.71, 1.08, 12.37], [4.22, 5.92, 4.88], [7.63, 10.13, 12.46], [6.48, 8.45, 4.96], [8.25, 7.09, 10.94], [13.15, 0.99, 6.55], [11.42, 12.22, 8.16], [3.76, 6.79, 8.26], [11.58, 1.74, 13.22], [8.43, 4.17, 6.82], [12.23, 4.97, 11.78], [5.02, 0.69, 9.22], [11.65, 12.0, 4.73], [9.71, 9.75, 9.6], [8.88, 10.82, 6.35], [7.65, 6.23, 5.47], [1.22, 7.44, 4.25], [4.85, 4.02, 10.11], [0.96, 11.26, 0.46], [9.09, 1.93, 1.83], [2.04, 13.65, 8.31], [13.41, 5.25, 2.57], [0.95, 2.99, 13.65], [7.6, 2.17, 11.64], [6.37, 6.67, 2.03], [13.12, 7.47, 8.96], [13.39, 11.38, 3.1], [2.48, 5.35, 1.4], [9.66, 5.31, 2.58], [2.88, 9.56, 8.0], [11.64, 3.71, 8.37], [6.23, 0.49, 3.26], [1.45, 10.18, 10.81]], "S": [[10.3, 7.98, 10.79], [6.87, 2.04, 1.75], [0.36, 5.06, 13.1], [9.8, 13.72, 1.97], [7.37, 0.5, 5.13], [9.34, 10.74, 13.8], [0.86, 10.07, 4.26], [11.41, 6.13, 1.48], [12.26, 2.64, 11.35], [2.69, 3.01, 1.07], [11.06, 13.59, 12.47], [3.0, 5.48, 10.11], [7.42, 7.94, 12.82], [0.36, 7.42, 1.99], [9.74, 2.88, 13.82], [4.38, 13.29, 7.55], [6.84, 8.74, 2.74], [3.63, 2.43, 9.07], [6.14, 5.24, 3.85], [2.54, 5.02, 3.8], [13.24, 5.17, 9.57], [11.47, 11.03, 10.04], [3.95, 0.08, 0.46], [2.6, 9.92, 0.96], [9.28, 12.64, 7.56], [9.72, 10.96, 4.28], [7.78, 10.67, 10.28], [4.22, 8.15, 5.03], [9.63, 9.03, 7.47], [4.43, 13.38, 11.01], [9.38, 6.85, 4.12], [12.8, 10.61, 1.07], [6.37, 12.33, 2.37], [1.13, 11.06, 8.8]], "Se": [[11.51, 0.43, 4.89], [12.91, 6.44, 4.84], [1.32, 13.9, 6.0], [5.45, 10.52, 13.28], [0.24, 8.15, 11.31], [7.38, 13.58, 12.67], [4.48, 6.68, 0.71], [12.66, 10.98, 6.59], [1.19, 12.92, 2.25], [13.17, 1.85, 1.03], [0.97, 12.07, 12.15], [3.61, 9.21, 10.54], [5.24, 3.02, 12.38], [4.11, 1.14, 3.97], [4.28, 4.76, 6.89], [6.7, 7.33, 9.19], [10.02, 3.2, 3.62], [6.53, 10.58, 6.02], [8.0, 5.36, 0.92], [10.26, 5.57, 7.46], [1.39, 7.56, 7.59], [8.53, 4.74, 10.95], [7.24, 1.4, 9.25], [12.44, 0.33, 8.76], [13.21, 3.31, 6.42], [1.51, 1.69, 11.74]]}}, "density": {"method": "The volume that VASP's r²SCAN+rVV10 gave after the learned potential's quench.", "known_error": "It was about 4% under the measured density in 32 chalcogenide glasses and films.", "g_per_cm3": 3.73}, "thermal_conductivity": {"method": "Calculated by the harmonic theory of Allen and Feldman, in r²SCAN+rVV10 without spin, by our plane-wave PAW DFT code. That relaxed the cell's atoms again at its volume, to 0.003 eV/Å, and found its force constants by perturbation theory, at 300 eV and Γ. They were interpolated to 4×4×4 wavevectors, with the long-ranged forces of the Born charges. A mode's diffusivity sums its couplings to the others by the heat flux, and we gave that sum's delta function a Gaussian's standard deviation of 0.52 meV, which is four spacings of the lower half of the modes. The modes have Bose–Einstein statistics, and the structure is frozen at every temperature. Anharmonicity, the long free paths of sound waves, any electrons' heat and a film's interfaces are left out.", "known_error": "It usually reads low, and it failed its check on changes. For about 35 chalcogenide glasses and films at room temperature, it gave a median of about 0.75 of the measured value, and 0.6 to 1.15 for eight in ten. Most bulk selenides read about 0.7, as did Ge₂Sb₂Te₅, the best-measured film, while one laboratory's films and two Te-rich glasses mostly read high. It followed the changes among bulk Ge–Ga–Se glasses, but among like tellurides it did worse than assuming none. Other temperatures are unchecked, and many such glasses soften or crystallise below 600 K.", "at_300_k_w_per_m_k": 0.179, "along_x_y_and_z_at_300_k_w_per_m_k": [0.187, 0.173, 0.178], "by_temperature_w_per_m_k": {"100 K": 0.151, "150 K": 0.166, "200 K": 0.173, "250 K": 0.177, "300 K": 0.179, "400 K": 0.182, "500 K": 0.183, "600 K": 0.184}}, "dielectric_response": {"method": "Perturbation theory in r²SCAN+rVV10 by our DFT code, on one shifted k-point, with the ions' part from the harmonic modes at Γ. One soft mode can dominate that part in a cell.", "known_error": "These weren't checked against measurements, and defect levels in a quenched cell's gap can inflate them. In 99 chalcogenide cells the electronic constant was a median 6% above that of a method in VASP, and the static one 9%.", "electronic_dielectric_constant": 6.73, "static_dielectric_constant": 10.9, "mean_born_charges_e": {"Ge": 2.32, "S": -1.69, "Se": -1.36}}, "run_times": ["r²SCAN+rVV10 relaxation, perturbation theory with a field and Allen–Feldman sums in our DFT code (100 atoms): 835 s on 16 vCPUs (AMD EPYC)."]}